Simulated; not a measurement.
{"formula": "Ni3In", "space_group": "P6_3/mmc", "property": "relaxed structure and formation energy", "method": {"name": "r²SCAN", "program": "dft", "known_error": "On magnetic metals in our tests, it missed measured formation enthalpies by 0.08 eV per atom and volumes by 2% on average."}, "notes": ["A learned potential took the relaxation's first steps, and DFT finished it. No distortion of lower symmetry was looked for, except any that an order of spins or orbitals brings, so the crystal may be unstable against one.", "The hull is built from a list of measured and predicted phases of these elements, in the same method. Most of those were relaxed by a learned potential and then loosely by DFT, which in a few left the potential's cell as it was.", "In our tests the cohesive energies of 22 transition metals missed by 0.4 eV per atom on average, and a compound carries its elements' errors in proportion.", "The states at the Fermi level are averaged over about 0.1 eV.", "The formation energy is relative to ferromagnetic fcc Ni and tetragonal In."], "caution": "Some of these results are doubtful; see the notes after them.", "structure": {"cell": {"a": 5.298, "c": 4.176}, "sites": [["Ni", "6h", 0.844, 0.688, 0.25], ["In", "2c", "1/3", "2/3", 0.25]], "relaxed_in": "r²SCAN", "before_relaxation": {"source": "a calculated one from the Materials Project", "space_group": "P6_3/mmc", "cell": {"a": 5.292, "c": 4.181}, "sites": [["Ni", "6h", 0.8443, 0.6886, 0.25], ["In", "2c", "1/3", "2/3", 0.25]]}}, "values": {"formation_energy_eV_per_atom": -0.061, "energy_above_hull_meV_per_atom": 51, "cohesive_energy_eV_per_atom": 4.15, "band_gap_eV": 0.0, "states_at_fermi_level_per_eV_per_atom": 0.65, "unenhanced_sommerfeld_coefficient_mJ_per_K2_per_mol_of_atoms": 1.53, "density_g_per_cm3": 9.52, "volume_Å3_per_atom": 12.69, "magnetic_order": "antiferromagnetic", "kind_of_order_is_decided_in_this_method": true, "net_moment_μB_per_formula_unit": 0.0, "dimensions_of_bonding": 3, "is_polar": false, "nearest_neighbours_Å": {"Ni–Ni": 2.48, "Ni–In": 2.65}, "neighbours": {"Ni": "8 Ni (2 at 2.48, 4 at 2.53 and 2 at 2.82 Å) and 4 In at 2.65 Å [anticuboctahedron]", "In": "12 Ni at 2.65 Å [anticuboctahedron]"}, "shortest_distances_of_other_pairs_Å": {"In–In": 3.7}, "lowest_mixture_of_other_formulas": [{"formula": "NiIn", "space_group": "P6/mmm", "share_of_atoms": 0.5, "formation_energy_eV_per_atom": -0.222, "structure_is_from": "the Materials Project"}, {"formula": "Ni", "share_of_atoms": 0.5}], "energy_above_that_mixture_meV_per_atom": 51}, "measured": ["The measured enthalpy of formation is −0.122 eV per atom, at 298 K, taken here to be of the form with space group P6_3/mmc (quoted by Ramos de Debiaggi et al., Journal of Alloys and Compounds, 2013).", "The measured Sommerfeld coefficient is 51.6 mJ/K² per mole of formula units, with the phonons' share taken from Ni₃Sn, at a low temperature, from the heat capacity, on a sintered polycrystal (Ye et al., Nature Physics, 2024).", "A measured enthalpy of formation is usually for about 298 K, and from the elements in their standard states. It includes zero-point motion and the heat that the compound and its elements take up from 0 K, which a calculated formation energy leaves out.", "Measured: Sommerfeld coefficient 12.9 mJ/(K² mol of atoms) (with the phonons' share taken from Ni₃Sn, at a low temperature, from the heat capacity, on a sintered polycrystal).", "Measured: formation enthalpy -46.93 kJ/mol (298.15 K, experimental value quoted from Schmid).", "Measured: formation enthalpy -47.1 kJ/mol (at 298 K)."], "notes_on_the_results": {"notes": ["Another structure of this formula, one from the Materials Project in space group Pm-3m, lies 20 meV per atom above the crystal.", "The relaxed crystal is itself among the listed phases, one from the Materials Project, and the Materials Project or the COD lists a sample in its space group.", "DFT often gives a metal weak moments that the real one lacks, so this one's may not be real.", "In its magnetic order, a distortion strains the crystal by up to 0.3% and shifts atoms by up to 0.01 Å, which is averaged out in the structure that is given."]}, "run_times": {"relaxation_and_ground_state": ["r²SCAN single point, 11 runs (8 atoms): from 12 s (640 k-points, light settings) to 13 min (640 k-points, spin-polarised, light settings) on 4 vCPUs, summing to 34 min.", "r²SCAN single point, 5 runs (spin-polarised): from 27 s (16 atoms, 320 k-points, light settings) to 5.4 min (8 atoms, 640 k-points, light settings) on 16 vCPUs, summing to 9.0 min.", "r²SCAN single point (16 atoms, 384 k-points, spin-polarised, light settings): 6.5 min on 32 vCPUs (AMD EPYC).", "r²SCAN relaxation, 2 runs (spin-polarised, 5 steps): 59 s (8 atoms, 441 k-points) and 88 s (16 atoms, 180 k-points) on 16 vCPUs.", "r²SCAN single point with band energies (16 atoms, 600 k-points, bands at 210 k-points, spin-polarised): 2.1 min on 16 vCPUs (Intel Xeon).", "Together these used 9.4 vCPU-hours."]}}